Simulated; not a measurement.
{"formula": "ThSi2", "space_group": "I4_1/amd", "property": "optical response and colour of a metal", "method": {"name": "r²SCAN", "program": "dft", "known_error": "In our tests on 21 metals, its reflectance near 633 nm missed the measured one by 4 percentage points in the median, but by 19 to 28 in copper, TiN and AuAl₂, and in an earlier test by 38 in VN."}, "notes": ["The spectrum is that of independent particles, without local fields or spin–orbit coupling. The free electrons' damping isn't calculated, but taken as 0.1 eV. The transitions between bands are smeared by 0.1 eV, and their lifetimes, which would smooth peaks and dips, are left out.", "A reflectance is a flat surface's at normal incidence, and the colour is that of its mirror reflection in daylight. They and ε are means over polarisations. The film is free-standing and has that mean ε, and the sunlight is AM1.5G. The sphere is far smaller than the wavelength, and a value for a range is a mean over photon energy.", "The lowest plasmon is taken as the first energy at which ε₁ rises through zero with an ε₂ under 2, or under 5 if that zero is sharp. The strongest peak of energy loss can lie far higher. Over 8 eV ε₁ often grazes zero, so the plasmon can be many eV wide, and another zero could have counted. Its energy hasn't been tested against measurement.", "The remaining notes are on the crystal's structure and ground state.", "A real form can lie above another if it is made at high pressure or temperature. DFT can also misrank two forms, as r²SCAN puts rutile above anatase, and hcp Co above bcc."], "caution": "The crystal's structure or ground state is in some doubt; see the notes after the results.", "values": {"unscreened_plasma_energy_of_free_electrons_eV": 5.85, "least_unscreened_plasma_energy_over_polarisations_eV": 5.5, "polarisation_of_plasmon_and_onset": "along c", "lowest_plasmon_eV": 15.59, "interband_onset_eV": null, "reflectance_percent": {"450 nm": 54, "550 nm": 62, "633 nm": 69, "650 nm": 70}, "permittivity_at_633_nm": {"ε1": -14, "ε2": 17}, "interband_ε2": {"0.5 eV": 101, "0.75 eV": 64, "1 eV": 45, "1.25 eV": 30, "1.5 eV": 32, "2 eV": 16, "3 eV": 14, "5 eV": 11}, "plasmonic_quality_−ε1/ε2_at_633_nm": 0.82, "colour_CIELAB": {"L*": 83, "a*": 4, "b*": 7, "C*": 8}, "sunlight_absorbed_by_an_opaque_piece_percent": 31, "daylight_through_a_10_nm_film_percent": 28, "width_of_hyperbolic_range_eV": 0.0, "absorption_of_a_small_sphere_in_water_um2_per_um3": {"400 to 700 nm": 16, "700 to 1350 nm": 3.6}, "mean_interband_ε2_from_800_to_2500_nm": 49}, "structure": {"origin_choice": 2, "cell": {"a": 4.132, "c": 14.425}, "sites": [["Th", "4a", 0, 0.75, 0.125], ["Si", "8e", 0, 0.25, 0.2917]], "relaxed_in": "r²SCAN", "starting_structure": "a measured one from the Crystallography Open Database"}, "ground_state": {"method": "r²SCAN", "program": "dft", "energy_above_hull_meV_per_atom": 14, "magnetic_order": "none"}, "notes_on_the_results": {"notes": ["The free electrons' plasma energy is 5.85 eV (5.5 across c and 6.5 along c). The plasmon is given for light polarised along c, where the crystal conducts best. With the transitions between bands, the lowest plasmon lies at 15.59 eV, where that polarisation's ε₁ rises through zero and ε₂, with the free electrons' part, is 0.24.", "Up to 8 eV, the mean ε₂ of the transitions between bands has local peaks of 13 at 4.3 eV and 8.0 at 6.5 eV. For light polarised along c, the ε₂ of the transitions between bands is already over 1 at 0.3 eV, the lowest energy that is looked at, so no onset is given. A clear window, in which it stays under 1 just above the plasmon, is looked for only where the plasmon lies under 5 eV.", "At 633 nm, by axis, ε is −7.7 + 18i across c and −26 + 13i along c. Depending on the polarisation, it reflects 62% across c and 84% along c, a contrast of 23 points by the unrounded values.", "Between 0.5 and 5 eV, a small sphere of it in water absorbs with its most prominent peak at 3.52 eV, where its cross-section for each volume is 38 μm² per μm³ and ε is −3.5 + 8.1i for the polarisation that absorbs most. By 5 eV that cross-section has risen further, to 50. The sphere's plasmon needs ε₁ near −3.5 and a small ε₂.", "From 3.56 eV to 4.07 eV, ε₁ is negative for one polarisation and positive for another, and that is the widest of several such stretches. But to count as hyperbolic it has to be larger in size than ε₂ in both, and no such range is 0.05 eV wide. Within that stretch it comes nearest at 3.76 eV, where ε is 2.2 + 12i across c and −1.9 + 9.2i along c.", "The remaining notes are on the crystal's structure and ground state.", "The crystal lies 14 meV per atom above another structure of this formula, a measured one (COD 2310354) in space group P6/mmm."]}, "run_times": {"this_property": ["r²SCAN single point with independent-particle optics (6 atoms, 512 k-points, 60 empty bands): 5.5 min on 4 vCPUs (AMD EPYC)."]}}